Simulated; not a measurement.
{"formula": "Zn", "space_group": "P6_3/mmc", "property": "relaxed structure and ground state", "method": {"name": "revPBE+D3", "program": "dft", "in_general": "The crystal is relaxed with density functional theory in a plane-wave PAW code, using revPBE+D3, with spin. That is revPBE, a GGA functional, with the D3(BJ) correction for dispersion forces. DFT starts from a learned potential's guess (PET-MAD or PET-OMat) where that lies near the starting structure, and from the starting structure too where the guess goes far. A few collinear magnetic orders are tried wherever a moment survives, and the relaxation keeps the starting symmetry unless such an order lowers it. All this is at 0 K, for perfectly ordered crystals, without zero-point energy, spin–orbit coupling or a Hubbard U."}, "structure": {"cell": {"a": 2.612, "c": 4.673}, "sites": [["Zn", "2c", "1/3", "2/3", 0.25]], "relaxed_in": "revPBE+D3", "starting_structure": "a measured one from the Crystallography Open Database", "before_relaxation": {"space_group": "P6_3/mmc", "cell": {"a": 2.665, "c": 4.947}, "sites": [["Zn", "2c", "1/3", "2/3", 0.25]]}}, "values": {"volume_Å3_per_atom": 13.81, "density_g_per_cm3": 7.86, "formation_energy_eV_per_atom": 0.0, "band_gap_eV": 0.0, "magnetic_order": "none"}, "measured": ["Measured at an unlisted temperature: a = 2.665 Å and c = 4.947 Å (Wyckoff, Crystal Structures, volume 1, 1963; COD 9008522). The relaxed volume is 9.3% smaller."], "notes_on_the_results": {"notes": ["Relaxed Zn: space group P6_3/mmc, 2 atoms in the primitive cell, 13.81 Å³ per atom, 7.86 g/cm³", "Neighbours: Zn has 12 Zn (6 at 2.61 and 6 at 2.78 Å) [anticuboctahedron].", "DFT ends in this structure both from the starting structure and from a learned potential's guess.", "Formation energy: 0.000 eV per atom, from hcp Zn (space group P6_3/mmc).", "Magnetism: no moments. No lower state came from starting with parallel spins.", "Band gap (revPBE+D3): none, so it is a metal. The density of states at the Fermi level, averaged over about 0.1 eV, is 0.18 per eV per atom."]}, "run_times": {"this_calculation": ["revPBE+D3 single point, 4 runs (2 atoms): from 1 s (405 k-points, spin-polarised) to 2 s (2,304 k-points, spin-polarised, light settings) on 4 vCPUs (AMD EPYC), summing to 5 s.", "revPBE+D3 relaxation, 5 runs (2 atoms): from 1 s (1,568 k-points, 2 steps) to 13 s (3,610 k-points, 10 steps) on 4 vCPUs (AMD EPYC), summing to 30 s.", "revPBE+D3 single point with band energies (2 atoms, 2,025 k-points, bands at 540 k-points): 2 s on 4 vCPUs (AMD EPYC).", "s-dftd3, D3 dispersion energies at several volumes (2 atoms): 1 s on 4 vCPUs (AMD EPYC).", "Together these used 2.5 vCPU-minutes."]}}